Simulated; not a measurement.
{"formula": "CsNb4Br11", "space_group": "Pmma", "property": "point defect", "of": {"defect": "Te on Br's site", "site": ["Br", "4j", 0.0873, 0.5, 0.2224]}, "method": {"name": "DD-RSH-CAM supercell at one k-point, with the atoms held where r²SCAN+rVV10 left them after a search in PBEsol, and corrected for its size", "program": "VASP 6.6.1, with our DFT code for the band gap and the permittivities, and pydefect 0.10.1 for the correction", "known_error": "Four deep acceptors' levels were 0.4 to 1.2 eV deeper than measured."}, "notes": ["VASP then ran DD-RSH-CAM on three of the defect's structures and on the perfect cell, with the atoms held. Those are the states that were stable in r²SCAN or might become so, and the hybrid hasn't tested any other charge. The valence-band top is the perfect cell's highest level, moved by r²SCAN's step from its k-point to the true top, and the gap of 1.6 eV is DD-RSH-CAM's by our DFT code. DD-RSH-CAM's share of exact exchange falls from 100% at short range to 17% at long range, which is the inverse of the crystal's electronic permittivity, and is half way between at 0.4 Å. Where a band edge is made of d levels whose shell isn't full, DD-RSH-CAM's gap can be far too wide: by 1 to 3 eV in the monoxides from MnO to NiO (Liu et al., 2020, J. Phys.: Condens. Matter 32, 015502). In our tests it is 0.7 eV too wide in TiO₂, whose shell is empty, and in LiCoO₂, whose cobalt has no moment, it is 6.5 eV where HSE06 gives 4.2.", "Only the nearest neighbours are listed, so longer bonds may be left out."], "caution": "Some of these results are doubtful; see the notes after them.", "values": {"host_band_gap_eV": 1.64, "stable_charges": null, "transition_levels": [{"charges": "0/-1", "above_valence_band_eV": null, "below_conduction_band_eV": null}]}, "structure": {"cell": {"a": 16.961, "b": 7.289, "c": 7.014}, "sites": [["Cs", "2e", 0.25, 0, 0.4954], ["Nb", "4g", 0, 0.2934, 0], ["Nb", "4j", 0.1388, 0.5, 0.8787], ["Br", "2f", 0.25, 0.5, 0.584], ["Br", "4i", 0.0849, 0, 0.1379], ["Br", "4j", 0.0873, 0.5, 0.2224], ["Br", "4k", 0.25, 0.2623, 0.0137], ["Br", "8l", 0.0778, 0.245, 0.6777]], "relaxed_in": "r²SCAN+rVV10", "starting_structure": "a measured one from the Crystallography Open Database"}, "ground_state": {"method": "r²SCAN+rVV10", "program": "our DFT code", "energy_above_hull_meV_per_atom": 0, "magnetic_order": "none"}, "notes_on_the_results": {"notes": ["Those differ slightly, which adds to the error of any difference between the runs, and can by itself fail a check.", "Charges from +1 to −1 were calculated, in a supercell of 64 atoms whose images lie 10.1 Å apart. There, at one mean-value k-point, away from Γ, VASP relaxed ten defect structures with PBEsol, and then, with r²SCAN+rVV10, the best at each charge that the defect held. A relaxation stops, often at its first step in the second functional, once it is predicted to gain under 4 meV more in the first or 8 meV in the second, and that gain is counted. One that runs out of steps may have up to 50 meV left. The size correction (after Kumagai and Oba) uses a static permittivity of 6.5 to 9.9 by axis, from our DFT code's perturbation theory with r²SCAN. That functional gives this crystal a direct gap of only 0.51 eV, so the permittivity is a rough one, from a coarse k-mesh that avoids the points of high symmetry. Of three sites it is on the one that is lowest at a charge of −1, by 0.86 and 0.88 eV in PBEsol. Its other charges were started only there, and on another site its levels may differ. Of the five sites that Br has, only three were calculated.", "As the Fermi level rises through the gap, the defect's charge seems to go from 0 to −1. (0/−1) isn't settled, and came out 1.64 eV above the valence-band top and 0.00 eV below the conduction-band bottom. No positive state was found to be stable in the gap (though the crossing (+1/0) lies only 0.12 eV inside the valence band).", "Counting from the valence-band top, the study from r²SCAN+rVV10's energies, in HSE06's gap of 1.1 eV, has (+1/0) at 0.07 eV; (0/−1) at 0.92 eV. That puts (+1/0) 1.02 eV and (0/−1) 0.18 eV below HSE06's conduction-band bottom.", "At a charge of −1, it has 3 Nb at 2.66 to 2.72 Å, where Br had 3 Nb at 2.56 to 2.63 Å. At a charge of 0, with one unpaired electron, it has 3 Nb at 2.67 to 2.72 Å, where Br had 3 Nb at 2.56 to 2.63 Å.", "At a charge of 0 the host's own atoms have taken moments in the hybrid, which the runs without spin lack. That can make it far too stable, so these levels and energies can't be trusted.", "The remaining notes are on the crystal's structure and ground state.", "In r²SCAN+rVV10, a gap as narrow as this crystal's is often half the real one, or less."]}, "run_times": {"this_property": ["Our DFT code, r²SCAN DFPT permittivity and Born charges with their ground state (32 atoms, 60 k-points, further k-points of its own for the field's response): 4.7 min on 16 vCPUs (Intel Xeon).", "Our DFT code, RPA@r²SCAN dielectric matrix at one q-point with its ground state (32 atoms, 2 k-points, 3,617 empty bands, 100 eV screening cutoff): 12 min on 16 vCPUs (Intel Xeon).", "Our DFT code, DD-RSH-CAM single point (32 atoms, 12 k-points): 5.8 min on 32 vCPUs (Intel Xeon).", "Our DFT code, DD-RSH-CAM's screened stand-in single point with band energies (32 atoms, 12 k-points, bands at 2 k-points): 8.3 min on 32 vCPUs (Intel Xeon).", "Our DFT code, r²SCAN single point (32 atoms, 12 k-points): 16 s on 4 vCPUs (AMD EPYC).", "Our DFT code, r²SCAN single point (32 atoms, 60 k-points): 17 s on 16 vCPUs (AMD EPYC).", "Our DFT code, r²SCAN single point with band energies, 3 runs (32 atoms): from 9 s (24 k-points, bands at 4 k-points) to 27 s (36 k-points, bands at 39 k-points) on 16 vCPUs (AMD EPYC), summing to 58 s.", "Our DFT code, HSE06 single point with band energies (32 atoms, 12 k-points, bands at 2 k-points): 3.6 min on 32 vCPUs (AMD EPYC).", "Our DFT code, r²SCAN DFPT permittivity and Born charges with their ground state (32 atoms, 12 k-points): 12 min on 16 vCPUs (Intel Xeon).", "Our DFT code, r²SCAN DFPT Γ-point phonons with their ground state (32 atoms, 12 k-points): 86 min on 16 vCPUs (AMD EPYC).", "pydefect, finite-size charge corrections, 12 runs: 2 to 4 s each on 4 vCPUs, summing to 29 s.", "Its runs, timed or not, include those on the perfect crystal, and the semilocal search for the defect's structures."]}}